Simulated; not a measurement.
{"formula": "RbAgI2", "space_group": "Cmcm", "property": "refractive index and optical absorption", "method": {"name": "r²SCAN+rVV10 by independent particles, moved to HSE06's gap, without excitons, local fields, phonons or spin–orbit coupling", "program": "dft", "known_error": "In our tests on 54 crystals with direct gaps over 1.2 eV, it missed the refractive index measured below the gap by 3% on average, while Abbe numbers were about a quarter too high, and absorption near the edge was often only half the measured."}, "notes": ["If p, d or f levels of I form a band edge, spin–orbit coupling mixes them, which can shrink the spread between polarisations.", "The onsets share the error of HSE06's gap. In our tests on 80 compounds of Cu or Ag, HSE06 missed the measured gap by 0.35 eV on average, and was usually too narrow.", "The remaining notes are on the crystal's structure and ground state.", "r²SCAN+rVV10 puts Cu's and Ag's filled d levels too high, so such a compound's gap is typically 1 to 2 eV too narrow, and can close.", "With spin–orbit coupling a gap in r²SCAN+rVV10 is usually too narrow, so it needn't be nearer the real one than the gap without."], "caution": "Some of these results are doubtful; see the notes after them.", "values": {"refractive_index_at_long_wavelengths": 1.95, "electronic_permittivity": 3.82, "refractive_index_at_589_nm": 2.03, "refractive_index_at_589_nm_by_polarisation": {"along a": 2.05, "along b": 2.04, "along c": 2.02}, "birefringence_at_long_wavelengths": 0.035, "birefringence_at_589_nm": 0.03, "abbe_number": 15, "onset_of_direct_absorption_at_1_per_μm_eV": 3.18, "onset_above_band_gap_eV": 0.09, "onset_of_direct_absorption_at_10_per_μm_eV": 3.91, "direct_absorption_at_589_nm_per_μm": 0, "efficiency_of_an_ideal_solar_cell_0.5_μm_thick_by_direct_absorption_percent": 2.9}, "structure": {"cell": {"a": 4.796, "b": 16.028, "c": 8.281}, "sites": [["Rb", "4c", 0, 0.3852, 0.25], ["Ag", "4c", 0, 0.1244, 0.25], ["I", "4a", 0, 0, 0], ["I", "4c", 0, 0.7144, 0.25]], "relaxed_in": "r²SCAN+rVV10", "starting_structure": "a calculated one, made by putting other elements into a structure from the Materials Project or the Crystallography Open Database and relaxing it with the learned potential PET-OMat"}, "ground_state": {"method": "r²SCAN+rVV10", "program": "dft", "energy_above_hull_meV_per_atom": 23, "magnetic_order": "none"}, "notes_on_the_results": {"notes": ["Every transition is moved up by 0.62 eV, which makes the least direct gap 3.09 eV, as in HSE06. That is also its band gap.", "The transition across r²SCAN+rVV10's least direct gap, at Γ, is allowed: its Kane energy 2|p|²/m is 1.67 eV, as a mean over polarisations (0.00 along a, 0.00 along b and 5.0 along c).", "Some polarisation reaches 1 per μm at 3.11 eV, and at 3.45 eV all of them do, a spread of 0.35 eV. By axis, it is first reached at 3.34 eV along a, 3.45 eV along b and 3.11 eV along c.", "Up to 10 eV, the mean ε₂, smoothed by 0.1 eV, has peaks of 2.4 at 4.4 eV and 6.1 at 8.0 eV.", "Sunlight (AM1.5G) offers 1.4 mA/cm² above the band gap of 3.09 eV, of which a film 500 nm thick on a mirror, with no reflection at its front, absorbs 1.1. With only the radiative loss of a perfect absorber with that gap, a film's efficiency would be 2.9%.", "Spin–orbit coupling, which is left out, narrows the least direct gap by 0.19 eV, and may move the onsets by as much."]}, "run_times": {"this_property": ["HSE06 single point with band energies (8 atoms, 45 k-points, bands at 4 k-points): 20 s on 16 vCPUs (Intel Xeon).", "r²SCAN+rVV10 single point with independent-particle optics (8 atoms, 48 k-points, 116 bands, k·p interpolation between the k-points): 95 s on 4 vCPUs (Intel Xeon).", "r²SCAN+rVV10 single point with independent-particle optics (8 atoms, 48 k-points, 1 k-point for the optics, 18 empty bands): 47 s on 4 vCPUs (Intel Xeon).", "Together these used 15 vCPU-minutes."]}}